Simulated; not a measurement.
{"property": "core-level binding energies and their shifts (XPS)", "surface": "bare β-Si₃N₄(0001)", "species": "SiMe3(NHSiMe3) (hexamethyldisilazane), adsorbed whole. Its N is bonded to 1 Si of the surface.", "structure_from": "r²SCAN+rVV10 in our DFT code relaxed it, after a search with a learned potential. It's the lowest structure found in which the adsorbate stays whole, but the search also met a lower product of a reaction. In that functional it lies at -2.09 eV from the clean slab and the free adsorbate.", "series": ["Core levels after adsorption of trimethylsilyl compounds, Me3SiX, on bare β-Si₃N₄(0001), changing the group X", "Core levels after adsorption of SiMe3(NHSiMe3) on β-Si₃N₄(0001), changing how the surface is ended"], "slab": "The slab was cut from the bulk crystal, with five atomic planes. Its lowest layers are held at the bulk's places, and their cut bonds are capped with H. Its top was annealed with the learned potential PET-MAD-S 1.6, and r²SCAN+rVV10 then chose among several forms. Here its cell has 47 Si, 61 N, 37 H and 6 C in all, on 1.50 nm², which makes 0.67 of the added species per nm². This is the cleaved face, whose threefold Si and twofold N atoms have states in the gap. The crystal's own narrow channels run straight through the slab, to its held back. The clean face is metastable, as a rearranged form of a slab of 123 atoms lies about 1.5 eV lower in r²SCAN+rVV10.", "definition": "A binding energy is the energy that takes one electron out of that atom's core shell, with the other electrons relaxed and the nuclei held, as in the main line of an X-ray photoelectron spectrum (XPS). It counts from the clean face's vacuum level, with the substrate's own lines held where they are on the clean face, as spectra are aligned in practice. A measured spectrum counts from the sample's Fermi level, and so lies several eV lower, so it's the distances between the lines here, the substrate's included, that compare with one. A shift is this line less the other, so that a positive one is a higher binding energy. Its initial-state part is the change in the depth of the shell's Kohn–Sham level without a hole, and its final-state part is the rest, which is negative where the hole is better screened. Satellites, multiplets and vibrations are left out.", "method": "Plane-wave PAW DFT in VASP 6.6.1, in r²SCAN, HSE06 and PBEsol, all on that one structure, with a cutoff of 450 eV, real-space projectors, Gaussian smearing of 0.05 eV, the Γ point, and the Coulomb kernel cut off across the vacuum. The PAW files are Si_GW, N_GW, H and C. Each energy is the difference of two self-consistent total energies, with and without the hole (ΔSCF). The hole is spherical and has no spin, and the rest of the core is frozen. The runs have no spin. The electron leaves the slab. Our own classical correction turns the thin slab, with a hole in every cell, into a thick solid with one hole. It treats the hole as a charge in a layered dielectric (after Komsa and Pasquarello, Phys. Rev. Lett. 110, 095505, 2013), whose permittivity is the slab's own answer to a field in r²SCAN. With a hole the bands' fillings are held, with few or no empty bands, so VASP's warnings of too few bands and of their order are expected. The energy is minimised until a step gains under 3 meV, or for at most 16 steps (twice, if those still gain over 30), in PBEsol from the ground state's orbitals, and then in each other functional from the last one's. That aims at the state which grows out of the ground state, though where the hole pulls an empty level down, electrons can drift into it. Charges are Bader's, from critic2, and count the hole's own. They're only a rough guide to a shift, since a hole makes its atom's basin swell, and the border between two atoms of one element moves easily. So a species' gain of Bader electrons overstates what the hole draws from the slab, most of all where its atom is bonded to the surface. A bond here is a distance within about 0.4 Å of the sum of two covalent radii.", "scale": "The calculation gives only differences, so each functional is made to match one measured line of each element, which no shift depends on: Si 2p3/2 at 107.1 eV in SiH4 gas (our estimate from the 107.3 eV that Ozaki et al., 2016 give for Si 2p, which we take for the doublet's centre); N 1s at 405.52 eV in NH3 gas (as given by Jana and Herbert, 2023); C 1s at 290.84 eV in CH4 gas (as given by Wang and Chong, 2025).", "known_errors": "Our lab check was on OH, water and small molecules on oxides, half of them on TiO₂. r²SCAN missed 14 measured shifts between two lines of one element in one sample by 0.30 eV on average, or 11% of their mean size (HSE06 by 0.31 eV and PBEsol by 0.29 eV), and by 1.1 at most, and had the right sign in 14 of the 14 of 0.2 eV or more. It missed 4 distances between lines of unlike elements by 0.34 eV on average, or 0.16% (HSE06 by 0.26 eV and PBEsol by 0.53 eV), and by 0.5 at most. That met our own marks. It had no case like this one, with such a species on this sort of substrate, so these values' errors may be larger. On the molecules by which we chose the PAW files, r²SCAN's shifts differed on average from those of all-electron PySCF, whose whole core relaxes, by 0.18 eV for Si (7%; 6 molecules; 0.11 eV in the final-state part alone), 0.04 eV for N (1%; 8 molecules; 0.02 eV in the final-state part alone) and 0.05 eV for C (1%; 10 molecules; 0.03 eV in the final-state part alone). In tests on a few insulators and semiconductors, a line moved by 0.03 eV on average and 0.16 at most with the holes twice as far apart, at the same coverage (21 holes, in PBEsol); by 0.03 eV on average and 0.10 at most with a thicker slab (9 holes, in PBEsol); by 0.01 eV on average and 0.08 at most with a finer k-mesh (15 holes, in PBEsol); by 0.03 eV on average and 0.13 at most with a cutoff of 600 eV and exact projectors (9 holes, in r²SCAN). Between our thin slabs of one compound, the distance of the substrate's own lines from each other varies by up to about 0.4 eV (0.7 in SrTiO₃). No shift of a surface species from a free molecule was checked against measurements, and such a one also has the error of the face's vacuum level. The lines are for this coverage, and include the field of the species in the other cells. In three PBEsol tests outside metals, a quarter of the coverage moved a line by 0.14 to 0.37 eV, or 14 to 27% of the species' change to the vacuum level. A line also depends on its structure: bonds 0.02 Å shorter moved one molecule's Hf 4f by 0.22 eV.", "substrate": {"about": "Its own lines are of a hole on one atom near the clean slab's middle, which is only 3 Å under its outermost atoms, moved by their initial-state shifts to the mean of that element's atoms there.", "binding_energy_eV": {"Si 2p3/2": {"r²SCAN": 106.81, "HSE06": 106.81, "PBEsol": 106.73}, "N 1s": {"r²SCAN": 402.64, "HSE06": 402.66, "PBEsol": 402.81}}, "standard_deviation_of_those_atoms'_levels_in_r²SCAN_eV": {"Si": 0.15, "N": 0.25}, "electronic_permittivity_in_the_slab's_middle_in_r²SCAN": 4.3, "change_of_the_vacuum_level_from_the_clean_face's_in_r²SCAN_eV": -1.31}, "lines": [{"line": "Si 2p3/2", "atom": "Si1", "which_is": "Si in SiMe3(NHSiMe3), bonded to 3 C and N", "atoms_like_it_with_itself": 1, "bond_lengths_ang": {"C": [1.86, 1.87, 1.88], "N": [1.88]}, "height_over_the_clean_face's_outermost_heavy_atom_ang": 2.4, "binding_energy_eV": {"r²SCAN": 106.91, "HSE06": 106.93, "PBEsol": 106.85}, "shifts": [{"from": "the substrate's own line", "eV": {"r²SCAN": 0.1, "HSE06": 0.12, "PBEsol": 0.13}, "initial-state_part_in_r²SCAN_eV": -0.15, "final-state_part_in_r²SCAN_eV": 0.25}, {"from": "free SiMe3(NHSiMe3)'s Si bonded to N and 3 C", "eV": {"r²SCAN": 1.01, "HSE06": 1.02, "PBEsol": 0.97}, "initial-state_part_in_r²SCAN_eV": 2.13, "final-state_part_in_r²SCAN_eV": -1.12}], "in_r²SCAN": {"bader_charge_without_and_with_the_hole_e": [2.81, 1.93], "species'_gain_of_bader_electrons_with_the_hole": 0.16, "correction_for_the_hole's_images_already_included_eV": 2.3}}, {"line": "Si 2p3/2", "atom": "Si2", "which_is": "Si in SiMe3(NHSiMe3), bonded to 3 C and N", "atoms_like_it_with_itself": 1, "bond_lengths_ang": {"C": [1.85, 1.87, 1.89], "N": [1.89]}, "height_over_the_clean_face's_outermost_heavy_atom_ang": 2.6, "binding_energy_eV": {"r²SCAN": 107.29, "HSE06": 107.31, "PBEsol": 107.23}, "shifts": [{"from": "the substrate's own line", "eV": {"r²SCAN": 0.48, "HSE06": 0.5, "PBEsol": 0.51}, "initial-state_part_in_r²SCAN_eV": 0.24, "final-state_part_in_r²SCAN_eV": 0.24}, {"from": "free SiMe3(NHSiMe3)'s Si bonded to N and 3 C", "eV": {"r²SCAN": 1.4, "HSE06": 1.4, "PBEsol": 1.35}, "initial-state_part_in_r²SCAN_eV": 2.52, "final-state_part_in_r²SCAN_eV": -1.12}], "in_r²SCAN": {"bader_charge_without_and_with_the_hole_e": [2.8, 1.92], "species'_gain_of_bader_electrons_with_the_hole": 0.16, "correction_for_the_hole's_images_already_included_eV": 2.31}}, {"line": "N 1s", "atom": "N3", "which_is": "N in SiMe3(NHSiMe3), bonded to H and 2 Si, and to Si of the surface", "atoms_like_it_with_itself": 1, "bond_lengths_ang": {"H": [1.03], "Si": [1.88, 1.89], "surface Si": [1.89]}, "height_over_the_clean_face's_outermost_heavy_atom_ang": 1.6, "binding_energy_eV": {"r²SCAN": 405.19, "HSE06": 405.23, "PBEsol": 405.19}, "shifts": [{"from": "the substrate's own line", "eV": {"r²SCAN": 2.55, "HSE06": 2.57, "PBEsol": 2.38}, "initial-state_part_in_r²SCAN_eV": 2.31, "final-state_part_in_r²SCAN_eV": 0.24}, {"from": "free SiMe3(NHSiMe3)'s N bonded to H and 2 Si", "eV": {"r²SCAN": 2.08, "HSE06": 2.11, "PBEsol": 2.0}, "initial-state_part_in_r²SCAN_eV": 3.54, "final-state_part_in_r²SCAN_eV": -1.46}], "in_r²SCAN": {"bader_charge_without_and_with_the_hole_e": [-2.0, -1.63], "species'_gain_of_bader_electrons_with_the_hole": 0.19, "correction_for_the_hole's_images_already_included_eV": 2.2}}, {"line": "C 1s", "atom": "C4", "which_is": "C in SiMe3(NHSiMe3), bonded to 3 H and Si", "atoms_like_it_with_itself": 1, "bond_lengths_ang": {"H": [1.09, 1.09, 1.09], "Si": [1.86]}, "height_over_the_clean_face's_outermost_heavy_atom_ang": 2.0, "binding_energy_eV": {"r²SCAN": 289.55, "HSE06": 289.55, "PBEsol": 289.57}, "shifts": [{"from": "free SiMe3(NHSiMe3)'s C bonded to 3 H and Si", "eV": {"r²SCAN": -0.04, "HSE06": -0.05, "PBEsol": -0.06}, "initial-state_part_in_r²SCAN_eV": 1.1, "final-state_part_in_r²SCAN_eV": -1.14}], "in_r²SCAN": {"bader_charge_without_and_with_the_hole_e": [-0.74, -1.41], "species'_gain_of_bader_electrons_with_the_hole": 0.11, "correction_for_the_hole's_images_already_included_eV": 2.26}}, {"line": "C 1s", "atom": "C5", "which_is": "C in SiMe3(NHSiMe3), bonded to 3 H and Si", "atoms_like_it_with_itself": 5, "bond_lengths_ang": {"H": [1.09, 1.09, 1.09], "Si": [1.85]}, "height_over_the_clean_face's_outermost_heavy_atom_ang": 3.2, "binding_energy_eV": {"r²SCAN": 290.25, "HSE06": 290.26, "PBEsol": 290.26}, "shifts": [{"from": "free SiMe3(NHSiMe3)'s C bonded to 3 H and Si", "eV": {"r²SCAN": 0.67, "HSE06": 0.65, "PBEsol": 0.63}, "initial-state_part_in_r²SCAN_eV": 1.65, "final-state_part_in_r²SCAN_eV": -0.98}], "in_r²SCAN": {"bader_charge_without_and_with_the_hole_e": [-0.7, -1.41], "species'_gain_of_bader_electrons_with_the_hole": 0.12, "range_of_the_like_atoms'_initial-state_shifts_from_this_one_eV": [-0.1, 0.53], "correction_for_the_hole's_images_already_included_eV": 2.37}}, {"line": "Si 2p3/2", "atom": "Si6", "which_is": "surface Si bonded to 3 N, and to N of the species", "atoms_like_it_with_itself": 1, "bond_lengths_ang": {"N": [1.63, 1.75, 1.82], "species N": [1.89]}, "height_over_the_clean_face's_outermost_heavy_atom_ang": -0.2, "binding_energy_eV": {"r²SCAN": 107.01, "HSE06": 107.05, "PBEsol": 106.92}, "shifts": [{"from": "the substrate's own line", "eV": {"r²SCAN": 0.2, "HSE06": 0.24, "PBEsol": 0.19}, "initial-state_part_in_r²SCAN_eV": 0.26, "final-state_part_in_r²SCAN_eV": -0.06}], "in_r²SCAN": {"bader_charge_without_and_with_the_hole_e": [3.03, 2.89], "correction_for_the_hole's_images_already_included_eV": 2.0}}], "agreement_of_the_functionals": {"shifts_whose_sign_they_agree_on": 7, "shifts_whose_sign_they_disagree_on": 0, "other_shifts_within_0.1_eV_of_zero_in_one_or_more": 2, "their_mean_span": "0.06 eV, or 7% of the shifts' mean size"}, "clean_face's_top_atoms'_binding_energies_in_r²SCAN_eV": ["N bonded to 3 Si, 0.0 Å deep: 404.16", "Si bonded to 3 N, 0.5 Å deep: 107.24", "N bonded to 2 Si, 0.2 Å deep: 401.74", "Si bonded to 4 N, 1.6 Å deep: 106.64", "N bonded to 3 Si, 1.7 Å deep: 402.12", "N bonded to 3 Si, 1.7 Å deep: 402.98"], "structure": {"about": "In Å, with z along the outward normal. The atoms with lines are numbered, and the rest of the species and the slab's nearest atoms follow.", "cell_ang": [[13.158, 0.0, 0.0], [-6.579, 11.395, 0.0], [0.0, 0.0, 23.0]], "atoms": ["Si1 0.00 0.00 0.00", "Si2 -1.24 2.89 0.15", "N3 -0.23 1.65 -0.86", "C4 1.73 -0.56 -0.37", "C5 -2.78 2.03 0.73", "Si6 -0.71 2.06 -2.65", "C -1.49 -1.11 -0.21", "H -2.12 -0.86 -1.06", "H -1.15 -2.14 -0.31", "H -2.12 -1.09 0.69", "H 2.11 -0.23 -1.33", "H 1.77 -1.65 -0.38", "H 2.41 -0.21 0.42", "C 0.08 0.29 1.86", "H -0.80 0.71 2.34", "H 0.96 0.86 2.17", "H 0.22 -0.72 2.26", "C -1.84 4.48 -0.68", "C -0.08 3.53 1.46", "H -1.06 5.26 -0.67", "H -2.67 4.90 -0.11", "H -2.30 4.23 -1.65", "H -3.45 1.95 -0.12", "H -2.64 1.04 1.16", "H -3.26 2.66 1.49", "H -0.57 4.39 1.94", "H 0.84 3.91 1.00", "H 0.20 2.83 2.24", "H 0.74 1.99 -0.86", "N -2.34 2.14 -2.65", "N -0.07 1.29 -4.08", "N 0.11 3.67 -2.53", "Si -0.74 5.12 -2.85", "N 2.56 2.28 -2.63", "N -4.01 -1.52 -2.64", "N 0.09 -1.12 -2.67", "N 0.05 6.51 -2.64", "N -1.86 5.00 -4.14", "Si -0.71 -2.48 -2.91", "N -4.04 6.05 -2.64", "N 2.31 -0.14 -4.07", "Si 1.76 3.64 -2.94", "N 4.25 -1.56 -2.63", "Si -3.24 2.27 -4.04", "Si -0.59 2.07 -5.56", "Si -3.58 5.24 -4.06", "N 0.11 -3.94 -2.42", "Si 0.59 -0.31 -4.06", "N -4.27 3.66 -4.08", "Si 3.33 -1.53 -4.04", "Si 3.00 1.45 -4.04", "Si -4.78 -0.15 -2.90", "N -2.31 2.22 -5.56"]}, "run_times": ["the ground state of a slab in VASP, in PBEsol and then r²SCAN and then HSE06, with its answer to a field (151 atoms): 1,542 s on 16 vCPUs (AMD EPYC).", "a core hole of a slab in VASP, in PBEsol and then r²SCAN and then HSE06, 6 runs (151 atoms): 671 to 849 s each on 16 vCPUs (AMD EPYC, Intel Xeon)."]}